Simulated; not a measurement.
{"formula": "In2F3", "space_group": "P-1", "property": "band gap", "method": {"name": "HSE06, without phonons or spin–orbit coupling, but for the values that name the coupling", "program": "dft", "known_error": "In our tests on 31 oxides and halides of Zn, Cd, Ga, In, Ge, Sn or Sb, HSE06's gap was nearly always narrower than the measured one, by 0.55 eV on average."}, "notes": ["Coordinates of k are in the reciprocal axes of the conventional cell."], "structure": {"cell": {"a": 4.383, "b": 5.895, "c": 7.758, "alpha": 103.74, "beta": 103.54, "gamma": 100.71}, "sites": [["In", "2i", 0.0661, 0.0866, 0.2376], ["In", "2i", 0.324, 0.4244, 0.8134], ["F", "2i", 0.1342, 0.4648, 0.2207], ["F", "2i", 0.2344, 0.252, 0.5333], ["F", "2i", 0.4051, 0.7699, 0.7502]], "relaxed_in": "r²SCAN", "starting_structure": "a calculated one from the Alexandria database"}, "values": {"band_gap_eV": 0.77, "gap_type": "indirect", "valence_top_at": "zone-boundary point k = (0.5, 0, 0)", "conduction_bottom_at": "zone-boundary point k = (0, 0.5, −0.5)", "least_direct_gap_eV": 1.46, "least_direct_gap_at": "zone-boundary point k = (0, 0.5, −0.5)", "band_gap_with_spin_orbit_eV": 0.77}, "ground_state": {"method": "r²SCAN", "program": "dft", "energy_above_hull_meV_per_atom": 25, "band_gap_eV": 0.47, "magnetic_order": "none"}, "notes_on_the_results": {"notes": ["Spin–orbit coupling doesn't change the gap in r²SCAN on this structure, and so is taken not to change HSE06's.", "The remaining notes are on the crystal's structure and ground state.", "Another structure of this formula, one from Alexandria in space group C2/m, lies 24 meV per atom below the crystal."]}, "run_times": {"this_property": ["HSE06 single point with band energies (10 atoms, 84 k-points, bands at 4 k-points): 20 s on 16 vCPUs (AMD EPYC).", "r²SCAN+SOC single point with band energies (10 atoms, 84 k-points, with a search for the band edges over many further k-points): 13 s on 16 vCPUs (AMD EPYC).", "Together these used 8.8 vCPU-minutes.", "Of these, the runs added for a study of the band edges with spin–orbit coupling (methods run: r²SCAN+SOC) used 3.5 vCPU-minutes.", "A calculation may also rest on runs that weren't added for it."]}}